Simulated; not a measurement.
{"title": "The residual resistivity of TiAl (L10) with Ti on sites of Al, 2.9 for each 100 of all its sites, which is 6% of its Al sites", "composition, at.%": {"Ti": 52.9, "Al": 47.1}, "the perfect crystal": "TiAl (L10), P4/mmm (123)", "series": ["The residual resistivity of TiAl (L10) with Ti on sites of Al", "The residual resistivity of TiAl (L10) with defects, about 3 for each 100 of all the crystal's sites", "The residual resistivity of aluminides with the other element on sites of Al, about 3 for each 100 of all the crystal's sites"], "method": "The Kubo–Greenwood formula, summed by our own script on the levels and velocities of plane-wave PAW DFT in VASP 6.6.1, in r²SCAN, PBEsol and LDA, all on structures that PBEsol relaxed at 400 eV on 2×2×2 k-points. Each method has one self-consistent run on each cell, on 8 other inequivalent k-points, at 400 eV, with a Gaussian smearing of 0.1 eV and the PBE PAW datasets Al and Ti_pv. The runs have no spin, and no moments were tried. A periodic cell conducts perfectly by itself, so each one's conductivity, as a mean over directions, was summed with an added scattering rate η of 0.1 to 0.5 eV (a Lorentzian's half width), and fitted to 1/(ρ + aη) + cη. The result is the cells' mean ρ, and the extrapolation is our own. The atoms are at rest, so it leaves out phonons, as well as grain boundaries, surfaces, spin–orbit coupling and localisation beyond the cell.", "structures found by": "Three supercells of different shapes each had 102 Ti and 102 Al sites. In each, 6 random Al atoms were replaced by Ti. Each cell was shaken and relaxed on the learned potential PET-MAD, and PBEsol then relaxed its atoms and its cell. The disorder is frozen in, and wasn't annealed. We didn't calculate whether the crystal would hold so much, or would hold it in this form, so a real film may instead have other defects, clusters or a second phase.", "our tests": "We compared about 680 of our results with about 3 defects for each 100 sites, in PBEsol, with the dilute limit by another method and program, which they needn't match exactly. In hosts with ample carriers, about 530 defects with no spin gave a median of 0.99 times that limit, with four fifths between 0.78 and 1.22 times, and all between 0.3 and 2.5. Another 70 weak scatterers, whose limit is under 5 µΩ·cm, gave 0.8 to 2.3 times, and 34 that were run with spin 0.2 to 1.9. In semimetals and other hosts with few carriers, 46 gave 0.1 to 3.3 times. That leaves out the cases that we call unresolved and ten whose guests lay in another place, and no larger amount was compared. The functionals share these errors, so their spread is no bound on them.", "lab check": "This method narrowly passed its lab check on crystals. r²SCAN (or PBEsol, for three with moments) was off by a factor of 1.32 on average, where our limit for passing is 1.35, against the measured residual resistivities of 21 crystals with 2 to 26% of vacancies or solutes. It gave 0.6 to 1.3 times the measured value, but 3.5 times for one nitride whose perfect crystal is unstable. It put in the right order all ten pairs that differ only in amount, and whose measured values differ by over 20%. None had interstitials or exchanged atoms, and none was of NiAl, TiN, Ru, Mo, Rh or Ir.", "doubts": ["These cells have no spin, though r²SCAN gives their host or guest moments in some of our other runs. So r²SCAN's value may not be for its own lowest state."], "results": {"r²SCAN": {"the residual resistivity, in µΩ·cm": 58.8, "the same from each cell alone, µΩ·cm": [60.7, 57.7, 58.0], "the same from η of 0.2 to 0.6 eV, µΩ·cm": 64.4, "the same for the perfect crystal, which should give zero, µΩ·cm": 2.1, "states at the Fermi level, per eV and atom": 0.84, "the perfect crystal's states there": 0.75}, "PBEsol": {"the residual resistivity, in µΩ·cm": 57.4, "the same from each cell alone, µΩ·cm": [59.4, 56.6, 56.1], "the same from η of 0.2 to 0.6 eV, µΩ·cm": 63.1, "the same for the perfect crystal, which should give zero, µΩ·cm": 2.7, "states at the Fermi level, per eV and atom": 0.94, "the perfect crystal's states there": 0.89}, "LDA": {"the residual resistivity, in µΩ·cm": 57.2, "the same from each cell alone, µΩ·cm": [59.3, 56.5, 55.7], "the same from η of 0.2 to 0.6 eV, µΩ·cm": 62.9, "the same for the perfect crystal, which should give zero, µΩ·cm": 2.8, "states at the Fermi level, per eV and atom": 0.95, "the perfect crystal's states there": 0.91}}, "the methods' range, as % of their mean": 3, "the resistivity over the number of defects for each 100 of all the sites, µΩ·cm": {"r²SCAN": 20, "PBEsol": 20, "LDA": 19}, "the relaxed cells, in PBEsol": {"density, g/cm³": 3.99, "the perfect crystal's density, g/cm³": 3.94, "swelling over the perfect crystal with as many sites, % by volume (unsure by 0.5 points or more)": 0.3, "the largest principal strain of any cell against the perfect crystal, at equal volumes, % (unsure by up to 2 points)": 1.4, "rms move of the atoms from their sites, Å": 0.03, "shortest and typical distance from an atom of the first element to the nearest of the second, Å": {"Al–Al": [2.78, 2.8], "Al–Ti": [2.78, 2.8], "Ti–Ti": [2.74, 2.79]}}, "the first cell": {"vectors, Å": [[0.004, 11.237, -8.022], [-14.055, -2.814, -4.01], [-5.618, 8.424, 12.031]], "atoms, Å": [["Al", -16.86, 14.04, -4.0], ["Al", -16.86, 5.6, -0.01], ["Al", -16.87, 5.61, 4.02], ["Al", -16.86, 16.84, 0.01], ["Al", -16.87, 8.41, 0.0], ["Al", -16.86, 8.41, 4.02], ["Al", -16.87, 11.23, -4.01], ["Al", -16.86, 11.22, 0.01], ["Al", -16.86, 14.04, 0.01], ["Al", -14.06, -0.01, -4.01], ["Al", -14.06, 0.01, 0.0], ["Al", -14.06, 2.81, -4.02], ["Al", -14.06, 2.8, 0.0], ["Al", -14.07, 14.04, -4.0], ["Al", -14.05, 5.61, -8.02], ["Al", -14.05, 5.62, -4.02], ["Al", -14.06, 5.61, 0.0], ["Al", -14.07, 5.61, 4.02], ["Al", -14.04, 5.6, 8.01], ["Al", -14.05, 8.42, -4.02], ["Al", -14.06, 8.42, 0.0], ["Al", -14.06, 8.42, 4.02], ["Al", -14.05, 8.42, 8.02], ["Al", -14.06, 11.22, -4.0], ["Al", -14.05, 11.23, 0.0], ["Al", -14.04, 11.24, 4.01], ["Al", -14.05, 14.03, -0.01], ["Al", -14.04, 14.05, 4.0], ["Al", -11.25, -0.01, -4.0], ["Al", -11.24, 0.0, 0.0], ["Al", -11.24, 2.81, -4.02], ["Al", -11.26, 2.8, 0.01], ["Al", -11.22, 5.62, -8.02], ["Al", -11.24, 5.62, -4.01], ["Al", -11.25, 5.62, 0.0], ["Al", -11.24, 5.61, 4.01], ["Al", -11.23, 5.61, 8.01], ["Al", -11.22, 8.41, -8.03], ["Al", -11.24, 8.43, -4.01], ["Al", -11.24, 8.42, 0.02], ["Al", -11.23, 8.42, 8.01], ["Al", -11.24, 11.22, -4.01], ["Al", -11.23, 11.23, -0.01], ["Al", -11.24, 11.24, 4.01], ["Al", -11.23, 14.04, -0.03], ["Al", -11.24, 14.04, 4.01], ["Al", -8.42, 11.22, -8.03], ["Al", -8.43, 2.81, -3.99], ["Al", -8.42, 2.8, 3.99], ["Al", -8.43, 5.62, -4.0], ["Al", -8.44, 5.62, 0.01], ["Al", -8.42, 5.61, 4.0], ["Al", -8.42, 5.61, 8.02], ["Al", -8.43, 8.43, -8.03], ["Al", -8.43, 8.43, -4.0], ["Al", -8.43, 8.43, 0.01], ["Al", -8.42, 8.43, 4.01], ["Al", -8.42, 8.42, 8.02], ["Al", -8.42, 11.23, -4.01], ["Al", -8.42, 11.24, 0.0], ["Al", -8.43, 11.24, 4.01], ["Al", -8.42, 11.22, 8.02], ["Al", -8.41, 14.05, -0.01], ["Al", -8.44, 14.04, 4.02], ["Al", -8.43, 16.85, 4.01], ["Al", -5.62, 11.23, -8.03], ["Al", -5.62, 2.81, -4.0], ["Al", -5.61, 2.81, -0.01], ["Al", -5.62, 2.81, 4.0], ["Al", -5.63, 5.63, -4.0], ["Al", -5.61, 5.62, -0.01], ["Al", -5.61, 5.62, 4.0], ["Al", -5.61, 16.85, 0.01], ["Al", -5.62, 8.42, -8.03], ["Al", -5.62, 8.44, -4.0], ["Al", -5.62, 8.44, 0.0], ["Al", -5.62, 8.42, 4.0], ["Al", -5.61, 8.41, 8.03], ["Al", -5.61, 11.24, -4.01], ["Al", -5.62, 11.24, 0.01], ["Al", -5.61, 11.23, 4.01], ["Al", -5.61, 11.22, 8.02], ["Al", -5.61, 14.05, 0.01], ["Al", -5.62, 14.04, 4.02], ["Al", -5.62, 16.85, 4.02], ["Al", -2.81, 11.23, -8.02], ["Al", -2.82, 2.8, -0.01], ["Al", -2.81, 2.81, 4.01], ["Al", -2.81, 5.62, -0.02], ["Al", -2.81, 5.62, 4.0], ["Al", -2.82, 8.44, -4.01], ["Al", -2.81, 8.44, -0.01], ["Al", -2.82, 11.24, -4.01], ["Al", -2.81, 11.24, 0.0], ["Al", -14.06, 8.42, -12.01], ["Al", -14.05, 2.8, -8.02], ["Ti", -15.47, 15.44, -1.98], ["Ti", -15.47, 7.0, 1.99], ["Ti", -15.47, 7.01, 6.05], ["Ti", -9.83, -1.42, -2.03], ["Ti", -15.47, 9.82, 2.03], ["Ti", -15.46, 9.83, 5.99], ["Ti", -15.47, 12.62, -2.0], ["Ti", -15.44, 12.63, 2.04], ["Ti", -9.82, 4.21, -6.06], ["Ti", -16.87, 11.22, 4.01], ["Ti", -15.43, 15.45, 1.98], ["Ti", -12.66, 1.41, -2.03], ["Ti", -12.66, 12.64, -5.96], ["Ti", -12.66, 4.21, -2.02], ["Ti", -12.68, 4.2, 2.05], ["Ti", -12.65, 4.2, 5.97], ["Ti", -12.64, 7.03, -6.05], ["Ti", -12.65, 7.02, -2.01], ["Ti", -12.66, 7.02, 2.04], ["Ti", -12.65, 7.03, 5.99], ["Ti", -12.63, 7.0, 10.0], ["Ti", -12.65, 9.81, -6.06], ["Ti", -14.04, 8.42, -8.02], ["Ti", -12.65, 9.8, -1.98], ["Ti", -12.64, 9.83, 2.01], ["Ti", -12.64, 9.84, 6.0], ["Ti", -7.02, 1.39, -1.98], ["Ti", -12.65, 12.62, -2.04], ["Ti", -12.63, 12.65, 1.98], ["Ti", -7.03, 4.23, -6.0], ["Ti", -12.63, 15.45, 2.0], ["Ti", -7.03, 7.03, -6.02], ["Ti", -9.84, 1.41, -1.98], ["Ti", -9.84, 12.63, -6.02], ["Ti", -9.85, 4.21, -1.96], ["Ti", -9.84, 4.19, 2.0], ["Ti", -9.82, 4.2, 5.98], ["Ti", -11.24, 2.81, 4.01], ["Ti", -9.82, 7.02, -5.99], ["Ti", -9.84, 7.03, -2.01], ["Ti", -9.84, 7.05, 2.05], ["Ti", -9.82, 7.03, 5.97], ["Ti", -9.83, 18.25, 2.01], ["Ti", -9.82, 9.8, -6.0], ["Ti", -9.83, 9.82, -2.01], ["Ti", -9.83, 9.84, 2.04], ["Ti", -9.84, 9.82, 5.98], ["Ti", -11.25, 8.42, 4.01], ["Ti", -4.21, 1.38, -2.0], ["Ti", -9.82, 12.63, -2.03], ["Ti", -9.83, 12.66, 1.99], ["Ti", -9.84, 12.66, 6.07], ["Ti", -9.83, 15.44, 1.99], ["Ti", -4.22, 7.03, -5.98], ["Ti", -7.02, 1.4, 1.96], ["Ti", -7.04, 4.21, -1.97], ["Ti", -7.01, 4.21, 1.95], ["Ti", -8.45, 2.8, 0.0], ["Ti", -7.0, 4.21, 6.01], ["Ti", -7.03, 7.04, -1.99], ["Ti", -7.0, 7.03, 1.99], ["Ti", -7.01, 7.01, 6.02], ["Ti", -7.02, 18.25, 2.01], ["Ti", -7.02, 9.82, -6.0], ["Ti", -7.02, 9.84, -2.01], ["Ti", -7.01, 9.84, 2.0], ["Ti", -7.0, 9.81, 6.01], ["Ti", -7.02, 9.81, 10.03], ["Ti", -7.0, 12.64, -2.0], ["Ti", -7.02, 12.64, 2.01], ["Ti", -7.03, 12.63, 6.05], ["Ti", -1.41, 4.2, -2.03], ["Ti", -7.02, 15.45, 2.02], ["Ti", -7.04, 15.44, 6.04], ["Ti", -1.41, 9.84, -5.98], ["Ti", -4.22, 1.4, 1.99], ["Ti", -4.2, 4.21, -2.06], ["Ti", -4.2, 4.22, 2.0], ["Ti", -4.22, 4.22, 6.0], ["Ti", -4.22, 7.03, -2.04], ["Ti", -4.21, 7.02, 2.0], ["Ti", -4.21, 7.02, 6.02], ["Ti", -18.27, 15.44, -1.99], ["Ti", -4.23, 9.84, -6.04], ["Ti", -4.23, 9.85, -1.98], ["Ti", -4.21, 9.83, 1.99], ["Ti", -4.21, 9.81, 6.01], ["Ti", -18.28, 6.99, 6.03], ["Ti", -4.22, 12.65, -2.0], ["Ti", -4.21, 12.64, 2.01], ["Ti", -18.25, 9.81, 2.04], ["Ti", -12.63, 1.39, -6.03], ["Ti", -4.21, 15.45, 2.03], ["Ti", -18.25, 12.62, 2.03], ["Ti", -12.65, 7.03, -10.0], ["Ti", -1.41, 12.64, -5.98], ["Ti", -15.46, 1.41, -2.02], ["Ti", -15.48, 1.41, 2.01], ["Ti", -1.41, 7.02, -2.03], ["Ti", -2.79, 5.62, -4.01], ["Ti", -15.46, 4.21, -2.02], ["Ti", -15.48, 4.21, 2.0], ["Ti", -15.45, 7.03, -6.05], ["Ti", -15.45, 7.02, -2.0], ["Ti", -15.46, 9.83, -6.05], ["Ti", -15.46, 9.82, -2.0], ["Ti", -12.65, 9.83, -9.99], ["Ti", -12.63, 4.2, -6.04]]}, "run_times": ["relaxations with the learned potential PET-MAD, and not DFT, 4 runs (204 atoms): 36 to 51 s each on 4 vCPUs (AMD EPYC).", "PBEsol relaxation, in VASP, 4 runs (204 atoms): 666 to 3,206 s each on 32 vCPUs (AMD EPYC).", "r²SCAN single point with optical matrix elements, in VASP, 6 runs (204 atoms): 2,502 to 6,533 s each on 32 vCPUs (AMD EPYC, Intel Xeon).", "PBEsol single point with optical matrix elements, in VASP, 6 runs (204 atoms): 1,374 to 3,171 s each on 32 vCPUs (AMD EPYC, Intel Xeon).", "LDA single point with optical matrix elements, in VASP, 6 runs (204 atoms): 1,421 to 3,550 s each on 32 vCPUs (AMD EPYC, Intel Xeon)."]}